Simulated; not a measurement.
{"formula": "UNpSbN2", "space_group": "I4mm", "property": "electric field gradients and quadrupole couplings", "method": {"name": "r²SCAN", "program": "dft", "known_error": "In our tests on 74 crystals, none a known magnet or with a U, 83 quadrupole couplings lay typically 10% from the measured ones, but small ones can be far off, and in four salts with nearly degenerate d orbitals Fe's Mössbauer splittings were mostly 1.6 to 3 times too large."}, "notes": ["The gradients are for atoms at rest. Vzz is the tensor's principal value of largest size. A coupling is the size of eQVzz/h, for the isotope's tabulated quadrupole moment Q (Stone, IAEA, INDC(NDS)-0833, 2021).", "Spin–orbit coupling is left out, which can move the gradients at and beside U, Np and Sb. In our tests it moved some heavy elements' by next to nothing, and Bi's in Bi₂Se₃ by over half.", "The gradients are those of the magnetic state, whose order, uneven filling of the orbitals or slight distortion can give a site a gradient or an asymmetry that the structure's symmetry forbids. Where it makes a site's atoms differ, the largest is given. An NQR line leaves out the hyperfine field of that order, which would split it.", "The remaining notes are on the crystal's structure and ground state.", "A partly filled 5f shell has several states in r²SCAN, and a calculation can end in one that is up to 0.1 eV per atom above the lowest, with another gap and another ranking of the magnetic orders. In our tests, r²SCAN's volumes for metals with moments on uranium, plutonium or americium ran from 6% too small to 15% too large. In our tests against measurement, r²SCAN bound U₂N₃ too strongly, by 0.12 to 0.15 eV per atom, though it had UN's formation energy right.", "The ground state's moments on uranium and neptunium are the spins alone, without the orbital moments that spin–orbit coupling brings. The real moments on uranium and neptunium, and their order, may be quite different, and in many such metals they vanish.", "DFT can miss strong correlation in the 5f bands of uranium and neptunium, so the real states at the Fermi level may be quite different.", "r²SCAN can give a metal moments that are too large, or that the real one lacks, and can choose the wrong order."], "caution": "Some of these results are doubtful; see the notes after them.", "structure": {"cell": {"a": 3.888, "c": 12.604}, "sites": [["U", "2a", 0, 0, 0], ["Np", "2a", 0, 0, 0.318], ["Sb", "2a", 0, 0, 0.6627], ["N", "4b", 0, 0.5, 0.417]], "relaxed_in": "r²SCAN", "starting_structure": "a calculated one from the Alexandria database"}, "values": {"sites": {"U": {"Vzz_1e21_V_per_m2": null}, "Np": {"Vzz_1e21_V_per_m2": null}, "Sb": {"Vzz_1e21_V_per_m2": -12.0, "asymmetry": 0.06, "Vzz_axis": "along c", "isotope": "121Sb", "quadrupole_coupling_size_MHz": 157, "highest_NQR_line_MHz": 47.2}, "N": {"Vzz_1e21_V_per_m2": -0.38, "asymmetry": 0.22, "isotope": "14N", "quadrupole_coupling_size_MHz": 0.189, "highest_NQR_line_MHz": 0.152}}}, "ground_state": {"method": "r²SCAN", "program": "dft", "energy_above_hull_meV_per_atom": 0, "magnetic_order": "antiferromagnetic", "kind_of_order_is_decided_in_this_method": false}, "notes_on_the_results": {"notes": ["In 10²¹ V/m², Vzz comes out as +21.5 (asymmetry 0.08) at U and +7.14 (asymmetry 0.04) at Np. That isn't given as a value, since the f shell may be partly filled, and this calculation can't be relied on for which of its orbitals are filled.", "By Löwdin's projections, Sb's p orbital along the axis of Vzz holds 1.23 electrons, and the two across it 1.16 each on average. These counts move charge from anions to cations, so they compare only between sites with like neighbours, and to about 0.03 electron. In our tests an imbalance of under 0.2 electron followed the gradient poorly.", "At N, a coarser mesh of k-points may change the gradient by up to a quarter, or by 0.04 × 10²¹ V/m² where it is small.", "The remaining notes are on the crystal's structure and ground state.", "The magnetic order is undecided, since the states that were compared may fill their orbitals differently.", "A distortion to a lower symmetry strains the crystal by up to 0.3%, which is averaged out in the structure that is given.", "The ground state's bands, in r²SCAN, touch or overlap only slightly, and that functional can close a real gap.", "Spin–orbit coupling takes the ground state's density of states at the Fermi level from 0.10 to 0.28 per eV per atom."]}, "run_times": {"this_property": ["r²SCAN single point with electric field gradients, 2 runs (10 atoms, spin-polarised): 2.0 min (2,048 k-points) and 2.8 min (972 k-points) on 16 vCPUs.", "r²SCAN single point (10 atoms, 486 k-points, spin-polarised): 3.4 min on 16 vCPUs (Intel Xeon).", "Together these used 2.2 vCPU-hours."]}}